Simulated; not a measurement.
{"formula": "Mg3InGa7", "space_group": "Cmcm", "property": "orbital make-up of the electronic states", "method": {"name": "r²SCAN, with Löwdin's projections of the states", "program": "our DFT code", "known_error": "In our tests on 61 crystals, our DFT code and VASP agreed within 0.05 eV on a centre and 1 point on a share nine times in ten, but another choice of orbitals often changes a share by 10 to 60% of itself, and typically moves a centre by 0.1 eV, or by 0.3 for an early metal's d and 0.7 for a metal's p."}, "notes": ["Our DFT code projects the states on free atoms' orbitals, made orthogonal by Löwdin's method, and our own script averages over energy, so counts and shares are approximate.", "A shell's centre is the mean energy of the middle 80% of its filled states, over all its element's atoms, and its marks are the means around their 10% and 90% points. Its count includes its share of the bonds, so a formally empty shell has one too.", "Energies are from the Fermi level, and states are counted down to −17 eV. A shell may have gaps between its marks, so its centre is a mean and needn't be a level. Weight in a distant band can pull a mark far out, and the centre too.", "Densities of states are of both spins, and are converged to about 5%, except beside narrow peaks and in dips. Those at the Fermi level are averaged over about 0.1 eV, so beside a steep edge they take in its tail.", "The rest of the states lies in shells that aren't named, such as most elements' outer s, or in no orbital, as between the atoms. Most metals' empty p shells aren't projected on, so their neighbours' counts and shares take in part of that weight.", "These states are calculated without spin–orbit coupling, which would split In 5p."], "caution": "The crystal's structure or ground state is in some doubt; see the notes after the results.", "values": {"filled_shells": {"In 5s": {"electrons_per_atom": 1.2, "centre_eV": -5.53, "lower_mark_eV": -9.1, "upper_mark_eV": -1.4}, "In 5p": {"electrons_per_atom": 2.3, "centre_eV": -3.07, "lower_mark_eV": -8.0, "upper_mark_eV": -0.6}, "Ga 4s": {"electrons_per_atom": 1.2, "centre_eV": -6.16, "lower_mark_eV": -9.8, "upper_mark_eV": -1.7}, "Ga 4p": {"electrons_per_atom": 2.3, "centre_eV": -3.55, "lower_mark_eV": -8.2, "upper_mark_eV": -0.7}}, "states_at_the_fermi_level_per_eV_per_atom": 0.29, "mean_states_per_eV_per_atom_in_ranges_from_the_fermi_level": {"−1.5 to 0 eV": 0.37, "−0.3 to 0 eV": 0.3, "0 to 0.3 eV": 0.28, "0 to 1.5 eV": 0.34}, "shares_at_the_fermi_level_percent": {"Ga 4p": 55, "Ga 4s": 16, "In 5p": 12, "In 5s": 3, "the rest": 13}, "states_at_the_fermi_level_per_eV_per_atom_of_its_element": {"In 5s": 0.1, "In 5p": 0.37, "Ga 4s": 0.073, "Ga 4p": 0.25}}, "structure": {"cell": {"a": 4.105, "b": 19.721, "c": 10.88}, "sites": [["Mg", "4c", 0, 0.2077, 0.25], ["Mg", "8f", 0, 0.0685, 0.5983], ["In", "4c", 0, 0.0639, 0.25], ["Ga", "4c", 0, 0.3571, 0.25], ["Ga", "8f", 0, 0.2158, 0.6204], ["Ga", "8f", 0, 0.3336, 0.5137], ["Ga", "8f", 0, 0.457, 0.5854]], "relaxed_in": "r²SCAN", "starting_structure": "a calculated one from the Alexandria database"}, "ground_state": {"method": "r²SCAN", "program": "our DFT code", "energy_above_hull_meV_per_atom": 103, "magnetic_order": "none"}, "notes_on_the_results": {"notes": ["Within 1.5 eV of the Fermi level the density of states, per eV and atom and averaged over about 0.1 eV, is highest (0.43) at +1.40 eV. Within 1.5 eV of the Fermi level it is lowest (0.28) at +0.05 eV.", "The remaining notes are on the crystal's structure and ground state.", "The crystal's relaxation moved far from the starting structure."]}, "run_times": {"this_property": ["Our DFT code, r²SCAN single point with density of states (22 atoms, 324 k-points, 1,536-point k-mesh for the density of states): 3.0 min on 16 vCPUs (Intel Xeon)."]}}